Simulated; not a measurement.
{"formula": "Sm3MnAlS7", "space_group": "P6_3", "property": "surface energy and band edges", "of": {"face": "(1 0 -1 0)", "termination": "half a plane of Mn, with 2 S at 0.83 Å beneath it as cut"}, "method": {"name": "r²SCAN on a slab, with HSE06 for the band edges that are marked so", "program": "our DFT code", "known_error": "Magnets with a gap are untested, and on ten faces of other crystals ionisation energies were on average 0.8 eV too low in r²SCAN and 0.4 eV off in HSE06, and up to 1.7 and 1.1 too low."}, "notes": ["The slab was started in the crystal's magnetic order, and no other was tried at the face.", "The band edges are the crystal's own, and leave out the face's states in the gap.", "The moments are sizes, for each element's outermost atoms, however deep those lie. Each is within a sphere whose radius is about 0.4 of its atom's shortest bond, so a change in that bond at the face changes the value by that alone.", "The cut leaves half of one plane on each side, and a face that ends in a whole plane can have very different values.", "The cut breaks 9.9 Mn–S (2.52 to 2.62 Å) and 9.9 Sm–S (2.85 to 3.03 Å) bonds per nm², besides 3.3 Mn–Mn (3.08 Å) and 3.3 Sm–Mn (3.46 Å) contacts, for the two new faces together.", "The slab's atoms weren't shaken in DFT, so any distortion that orders the orbitals at the face may have been missed. In our tests with a U on six faces whose ions have a choice of orbitals, shaking lowered two surface energies, by 12 and 23%.", "The band edges leave out the 4f levels of Sm, which may really lie in the gap and set the ionisation energy or the affinity.", "The slab is bare and stoichiometric. A learned potential (PET-OMat) chose its cut and starting positions, from which r²SCAN relaxed it, with its middle held. A reconstruction may have been missed.", "The remaining notes are on the crystal's structure and ground state.", "Sm is calculated as trivalent, with its 4f electrons held in the core, so their moment and levels are left out. Its PAW file is pslibrary's, regenerated with an added f projector that was set by agreement with VASP.", "Sm's empty 4f level may really lie below the conduction band, and narrow the gap.", "r²SCAN can choose the wrong magnetic order, or give one to a crystal that really has none."], "caution": "Some of these results are doubtful; see the notes after them.", "structure": {"cell": {"a": 9.856, "c": 6.156}, "sites": [["Sm", "6c", 0.15, 0.3784, 0], ["Mn", "2a", 0, 0, 0.3104], ["Al", "2b", "1/3", "2/3", 0.4221], ["S", "2b", "1/3", "2/3", 0.784], ["S", "6c", 0.0954, 0.5745, 0.2715], ["S", "6c", 0.0991, 0.2397, 0.5751]], "relaxed_in": "r²SCAN", "starting_structure": "a calculated one from the Materials Project", "slab": {"atoms": 72, "thickness_A": 25.6, "surface_cell": {"a": 6.16, "b": 9.86, "gamma": 90.0}}}, "values": {"surface_energy_J_per_m2": 0.73, "ionisation_energy_eV": 4.96, "electron_affinity_eV": 3.1, "ionisation_energy_hse06_eV": 5.49, "electron_affinity_hse06_eV": 2.65, "gap_at_face_eV": 1.76, "empty_surface_states_below_conduction_bottom_eV": 0.1, "tensile_surface_stress_averaged_over_directions_N_per_m": -0.2, "outer_atoms_move_out_from_slab_middle_A": {"Mn": -0.37}, "moment_within_spheres_of_topmost_atoms_μB": {"Mn": 3.94}, "their_moment_within_spheres_in_the_crystal_μB": {"Mn": 4.2}}, "ground_state": {"method": "r²SCAN", "program": "our DFT code", "energy_above_hull_meV_per_atom": 0, "magnetic_order_without_4f_moments": "antiferromagnetic"}, "notes_on_the_results": {"notes": ["Those differ slightly, which adds to the error of any difference between the runs, and can by itself fail a check.", "The surface stress isn't converged with thickness: a thinner slab gives 0.0 N/m.", "The remaining notes are on the crystal's structure and ground state.", "Without a U, the gap in r²SCAN of a compound with moments on an open d shell can be several times too narrow."]}, "run_times": {"this_property": ["The learned potential PET-OMat, first guess at the structure, which DFT may not use (24 atoms): 12 s on 4 vCPUs (Intel Xeon).", "The learned potential PET-OMat, screening and relaxations of candidate slabs, 6 runs: from 67 s (at most 96 atoms, 1 face) to 3.5 min (at most 96 atoms, 13 faces) on 16 vCPUs, summing to 12 min.", "Our DFT code, r²SCAN single point, 21 runs (spin-polarised): from 9 s (24 atoms, 36 k-points) to 9.8 min (120 atoms, 6 k-points, cell with vacuum) on 16 vCPUs, summing to 71 min.", "Our DFT code, r²SCAN single point, 2 runs (120 atoms, 30 k-points, spin-polarised, cell with vacuum): 28 to 40 min each on 32 vCPUs.", "Our DFT code, r²SCAN relaxation in a fixed cell, 6 runs (spin-polarised, cell with vacuum): from 1.9 min (48 atoms, 6 k-points, 6 steps) to 4.6 min (120 atoms, 3 k-points, 6 steps) on 16 vCPUs (Intel Xeon), summing to 19 min.", "Our DFT code, r²SCAN single point with band energies, 4 runs (spin-polarised): from 19 s (24 atoms, 36 k-points, bands at 1 k-point) to 18 min (120 atoms, 8 k-points, bands at 17 k-points, cell with vacuum) on 16 vCPUs, summing to 30 min.", "Our DFT code, HSE06 single point with band energies (24 atoms, 36 k-points, bands at 2 k-points, spin-polarised): 10 min on 16 vCPUs (AMD EPYC).", "Our DFT code, HSE06 single point (48 atoms, 4 k-points, spin-polarised, cell with vacuum): 34 min on 16 vCPUs (AMD EPYC).", "Our DFT code, HSE06 single point, 2 runs (72 atoms, 2 k-points, spin-polarised, cell with vacuum): 26 to 45 min each on 32 vCPUs.", "Our DFT code, r²SCAN single point, 2 runs (72 atoms, spin-polarised, cell with vacuum): 10 min (9 k-points) and 15 min (36 k-points) on 16 vCPUs (Intel Xeon).", "Together these used 128 vCPU-hours.", "These runs were for 8 cuts of its faces together."]}}